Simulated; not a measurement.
{"formula": "Bi3Al5S12", "space_group": "Ia-3d", "property": "refractive index and optical absorption", "method": {"name": "r²SCAN by independent particles, moved to HSE06's gap, without excitons, local fields, phonons or spin–orbit coupling", "program": "dft", "known_error": "In our tests on 54 crystals with direct gaps over 1.2 eV, it missed the refractive index measured below the gap by 3% on average, while Abbe numbers were about a quarter too high, and absorption near the edge was often only half the measured."}, "notes": ["If p, d or f levels of Bi form a band edge, spin–orbit coupling mixes them, which can brighten a weak or forbidden transition, though not one that parity forbids.", "The onsets share the error of HSE06's gap. In our tests on 56 compounds of Tl, Pb or Bi, HSE06 without spin–orbit coupling missed the measured gap by 0.5 eV on average, and was usually too wide.", "The remaining notes are on the crystal's structure and ground state.", "Without spin–orbit coupling, the gap in r²SCAN of a compound of Pb, Bi or Po can be far wider than the real one, as it is in PbTe and Bi₂Te₃.", "With spin–orbit coupling a gap in r²SCAN is usually too narrow, so it needn't be nearer the real one than the gap without."], "caution": "Some of these results are doubtful; see the notes after them.", "structure": {"cell": {"a": 15.046}, "sites": [["Bi", "24c", 0.125, 0, 0.25], ["Al", "16a", 0, 0, 0], ["Al", "24d", 0.375, 0, 0.25], ["S", "96h", 0.0302, 0.0551, 0.6482]], "relaxed_in": "r²SCAN", "starting_structure": "a calculated one from the Alexandria database"}, "values": {"refractive_index_at_long_wavelengths": 2.82, "electronic_permittivity": 7.94, "refractive_index_at_589_nm": 3.08, "abbe_number": 8.5, "onset_of_direct_absorption_at_1_per_μm_eV": 2.98, "onset_above_band_gap_eV": 0.17, "onset_of_direct_absorption_at_10_per_μm_eV": 3.25, "direct_absorption_at_589_nm_per_μm": 0, "efficiency_of_an_ideal_solar_cell_0.5_μm_thick_by_direct_absorption_percent": 4.5}, "ground_state": {"method": "r²SCAN", "program": "dft", "energy_above_hull_meV_per_atom": 24, "magnetic_order": "none"}, "notes_on_the_results": {"notes": ["Every transition is moved up by 0.45 eV, which makes the least direct gap 2.88 eV, as in HSE06. The band gap in HSE06 is 2.82 eV, and without phonons nothing is absorbed between the two.", "The transition across r²SCAN's least direct gap, at H, is forbidden or nearly so: its Kane energy 2|p|²/m is under 0.01 eV. The first transition at that point whose mean Kane energy is 1 eV or more lies 0.75 eV higher.", "Up to 10 eV, the mean ε₂, smoothed by 0.1 eV, has a peak of 17 at 4.6 eV.", "Sunlight (AM1.5G) offers 3.0 mA/cm² above the band gap of 2.82 eV, of which a film 500 nm thick on a mirror, with no reflection at its front, absorbs 2.0 by direct transitions. With only the radiative loss of a perfect absorber with that gap, a film's efficiency would be 4.5%.", "Spin–orbit coupling, which is left out, narrows the least direct gap by 0.67 eV, and may move the onsets by as much. The Abbe number would be lower, with the edge so near to blue light. A solar cell's efficiency could be far from this one.", "The remaining notes are on the crystal's structure and ground state.", "The ground state's band edges weren't searched for again with spin–orbit coupling, so its gap with that may be too wide."]}, "run_times": {"this_property": ["HSE06 single point with band energies (80 atoms, 2×2×2 k-mesh, bands at 1 k-point): 45 s on 32 vCPUs (AMD EPYC).", "r²SCAN single point with independent-particle optics (80 atoms, 3×3×3 k-mesh, 583 bands, k·p interpolation between the k-points): 1.9 min on 16 vCPUs (Intel Xeon).", "r²SCAN single point with independent-particle optics (80 atoms, 3×3×3 k-mesh, 1 k-point for the optics, 128 empty bands): 98 s on 16 vCPUs (Intel Xeon).", "Together these used 81 vCPU-minutes."]}}